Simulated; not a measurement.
{"film": "amorphous Ga–Zn oxide (Ga:Zn = 5:1)", "defect": "one H in an oxygen vacancy", "method": "Plane-wave PAW DFT in VASP 6.6.1, with the potentials In_d, Ga_d_GW, Zn, O and H, at 450 eV, in a periodic amorphous cell of about 72 metal atoms, made self-consistent at the one k-point (¼, ¼, ¼). Each run begins with a rough one in PBEsol, which in a charged cell gives a BRMIX warning, as it starts from neutral atoms. Every run is a single point at a structure that r²SCAN relaxed in our DFT code, in a cell that a learned potential had quenched. A defect's structure is a minimum from a search about one site. It needn't be the lowest there, nor its charge the stable one. The cell has one defect for about 100 O, and a uniform background cancels any charge. Its O are matched to the perfect film's by the least movement, which also names any vacant site, and a distance from the defect is from the nearest of that site and its H. r²SCAN and LAK are meta-GGAs, and HSE06 is a screened hybrid. A hyperfine coupling, as ESR or ENDOR sees it, is between the cell's one unpaired electron and a nucleus, with the atoms at rest, scalar relativity and no spin–orbit coupling. It has an isotropic (Fermi contact) part and a dipolar one, and its principal values include both. The core's polarisation is included for O, and left out for the metals. The nuclear g-factors are 5.586 for ¹H, −0.758 for ¹⁷O, 1.231 for ¹¹⁵In, 1.344 for ⁶⁹Ga and 0.350 for ⁶⁷Zn, from PySCF's table. An atom's spin is that within its own sphere, so the atoms' spins add up to less than one, and H's small sphere holds only about 37% of a neutral H atom's. The spread is the share of the atoms over which the spin lies, by the participation ratio of their spins' sizes. The pattern's standard deviation is that in field of all the ESR lines together, resolved splittings included, from the couplings of all the cell's In, Ga and H, taken as those isotopes, over all directions, at a g of 2 and in a much greater field. It isn't one line's width, and where one nucleus gives most of it, ESR may see separate lines. In, Ga and Zn count as bonded to O within 2.65, 2.35 and 2.5 Å, and to H within 2.45, 2.2 and 2.25, and H to O within 1.3.", "film's_making": "The film is modelled by 8 cubic, periodic and stoichiometric cells of 174 atoms, with no surface and no hydrogen of their own. A learned potential cooled each from a melt, at 10 K/ps from 1,900 to 700 K, at no pressure. r²SCAN relaxed the cells to zero pressure, though a cube keeps a shear stress of about 1 GPa, and aged them: it put a vacancy (neutral, and +2) or a proton at each O, or a hydride beside each metal atom, relaxed, undid that and relaxed again, and kept any form that was over 0.04 eV lower with no O–O or metal–metal bond. A wider search can still find lower ones. A sputtered or ALD film isn't made so, and its structure may differ.", "known_errors": "Such a form is almost never the stable one, and many sites have none. Of about 2,100, 99% lay over the mean of the two neighbouring charges in HSE06, and a neutral H atom by 1.7 to 3.2 eV. In eight small radicals in r²SCAN, each element's largest principal values were on average within 3% of those of PySCF with all electrons. In another, whose spin lies in a p orbital of O, r²SCAN's isotropic part there was 50% too large, and HSE06's 4%. At a Zn with spin in its d shell, the core's term that is left out can exceed the isotropic coupling. In six defects' cells in r²SCAN, four k-points moved the largest isotropic coupling by at most 3%, though in three the gap closed, so a larger cell, which wasn't tried, might not hold the electron so. LAK's and HSE06's values are at r²SCAN's structure, and would differ at their own. No second code has repeated a film.", "lab_check": "Against the largest principal values at ten nuclei, of interstitial Zn in ZnSe, H in CaF₂, muonium in MgO and the radicals ZnH, GaO and InO, HSE06's median miss was 5%, with eight within 30%, which passes our bars of 15% and three quarters. r²SCAN's was 5%, and LAK's 6%. But the only Ga and In among them, in GaO and InO, were 46 and 68% too small in HSE06, 30 and 44% in r²SCAN, and 10 and 12% in LAK. We found no measured coupling of a vacancy, or in a film.", "series": "Hyperfine couplings: single H atoms in oxygen vacancies in amorphous Ga–Zn oxide (Ga:Zn = 5:1)", "cell": {"name": "cell 2, site 115", "atoms_with_no_defect": "Ga60 Zn12 O102", "side_Å": 12.89, "film's_density_g/cm³": 5.2}, "charge": "0", "hydrogen_is": "H on metal", "metals_about_the_vacant_site_in_the_perfect_film": "Ga3", "atoms_within_4_Å_of_the_defect_or_described_below,_by_their_numbers_in_this_cell,_xyz_in_Å": "the vacant site: -0.03 0.26 0.54; H 173: 0.00 0.00 0.00; Ga 48: 1.49 -0.36 0.31; Ga 19: -1.79 -0.95 -0.51; Ga 40: 0.21 1.42 2.35; O 163: -2.19 -0.39 1.21; O 106: -0.77 -1.97 -1.64; O 79: 2.23 -0.36 -1.44; O 92: -2.11 0.55 -1.60; O 161: 1.62 -1.79 1.46; O 133: -1.70 2.53 0.45; O 78: 2.80 0.72 1.17; Ga 38: -2.72 1.47 1.58; O 72: -1.53 1.74 2.98; Zn 66: 0.71 -1.45 -2.83; O 75: 1.81 2.62 -0.80; O 83: 0.39 0.30 3.85; O 101: -1.39 -2.99 0.69; O 100: 0.84 3.19 2.20; Ga 42: -2.17 2.39 -1.31; Zn 68: 2.46 2.67 1.00; Zn 62: 1.74 -0.94 3.35; Ga 21: -2.12 -1.98 2.29; O 105: -0.05 0.23 -3.55; Ga 29: 2.77 1.38 -1.80; Ga 14: -1.91 0.30 -3.44; Ga 13: -0.89 -3.70 -1.03; Ga 9: 1.97 4.07 3.40; Ga 52: 4.50 0.40 0.45", "electrons": "one more than O²⁻, OH⁻, H⁻ and H₂ need", "spin's_spread": {"r²SCAN": 0.023, "LAK": 0.022, "HSE06": 0.021}, "atom_with_the_most_spin_in_its_sphere": {"r²SCAN": "Ga 40", "LAK": "Ga 40", "HSE06": "Ga 40"}, "nuclei,_which_are_any_H_and_the_atoms_with_the_most_spin_or_contact_density": [{"nucleus": "¹H of atom 173", "neighbours_(and_how_many_O_each_metal_has)": "Ga at 1.57 Å (3 O), Ga at 2.08 Å (4 O); nearest O at 2.53 and 2.67 Å", "spin_in_s,_p_and_d": {"r²SCAN": "0.032 0.001 0.000", "LAK": "0.031 0.001 0.000", "HSE06": "0.029 0.001 0.000"}, "isotropic_coupling_MHz": {"r²SCAN": 127, "LAK": 126, "HSE06": 114}, "principal_values_MHz": {"r²SCAN": [122, 124, 136], "LAK": [121, 123, 135], "HSE06": [109, 111, 123]}}, {"nucleus": "⁶⁹Ga of atom 40", "neighbours": "O at 1.88, 1.88 and 1.89 Å; nearest metal Ga at 2.80 Å", "from_the_defect_Å": 2.16, "in_the_perfect_film": "O at 1.85, 1.85, 1.86 and 1.87 Å; nearest metal Ga at 2.80 Å", "moved_from_there_Å": 0.4, "spin_in_s,_p_and_d": {"r²SCAN": "0.191 0.128 0.003", "LAK": "0.198 0.129 0.001", "HSE06": "0.197 0.128 0.006"}, "isotropic_coupling_MHz": {"r²SCAN": 3804, "LAK": 4005, "HSE06": 3895}, "principal_values_MHz": {"r²SCAN": [3726, 3727, 3958], "LAK": [3921, 3923, 4172], "HSE06": [3814, 3816, 4054]}}, {"nucleus": "¹⁷O of atom 83", "neighbours_(and_how_many_O_each_metal_has)": "Ga at 1.86 Å (5 O), Ga at 1.89 Å (3 O), Zn at 1.90 Å (4 O)", "from_the_defect_Å": 3.34, "in_the_perfect_film": "Ga at 1.87 Å (4 O), Ga at 1.87 Å (5 O), Zn at 1.88 Å (4 O)", "moved_from_there_Å": 0.36, "spin_in_s,_p_and_d": {"r²SCAN": "0.008 0.073 0.000", "LAK": "0.008 0.076 0.000", "HSE06": "0.008 0.073 0.000"}, "isotropic_coupling_MHz": {"r²SCAN": -73, "LAK": -75, "HSE06": -72}, "principal_values_MHz": {"r²SCAN": [-58, -58, -103], "LAK": [-61, -61, -104], "HSE06": [-57, -57, -103]}}, {"nucleus": "¹⁷O of atom 100", "neighbours_(and_how_many_O_each_metal_has)": "Ga at 1.87 Å (4 O), Ga at 1.88 Å (3 O), Zn at 2.08 Å (4 O), Zn at 2.23 Å (5 O)", "from_the_defect_Å": 3.48, "in_the_perfect_film": "Ga at 1.85 Å (4 O), Ga at 1.88 Å (4 O), Zn at 2.06 Å (4 O), Zn at 2.38 Å (5 O)", "moved_from_there_Å": 0.25, "spin_in_s,_p_and_d": {"r²SCAN": "0.011 0.054 0.000", "LAK": "0.010 0.058 0.000", "HSE06": "0.011 0.054 0.000"}, "isotropic_coupling_MHz": {"r²SCAN": -100, "LAK": -97, "HSE06": -101}, "principal_values_MHz": {"r²SCAN": [-88, -89, -122], "LAK": [-86, -87, -119], "HSE06": [-89, -89, -123]}}, {"nucleus": "⁶⁹Ga of atom 9", "neighbours": "O at 1.84, 1.86, 1.86 and 1.87 Å; nearest metal Zn at 2.82 Å", "from_the_defect_Å": 5.17, "in_the_perfect_film": "O at 1.85, 1.86, 1.87 and 1.88 Å; nearest metal Zn at 2.80 Å", "moved_from_there_Å": 0.21, "spin_in_s,_p_and_d": {"r²SCAN": "0.006 0.004 0.001", "LAK": "0.005 0.004 0.001", "HSE06": "0.005 0.004 0.001"}, "isotropic_coupling_MHz": {"r²SCAN": 124, "LAK": 107, "HSE06": 102}, "principal_values_MHz": {"r²SCAN": [121, 121, 130], "LAK": [103, 104, 113], "HSE06": [98, 99, 108]}}, {"nucleus": "⁶⁹Ga of atom 52", "neighbours": "O at 1.84, 1.86, 1.87 and 1.89 Å; nearest metal Ga at 3.00 Å", "from_the_defect_Å": 4.53, "in_the_perfect_film": "O at 1.84, 1.85, 1.87 and 1.88 Å; nearest metal Ga at 3.01 Å", "moved_from_there_Å": 0.05, "spin_in_s,_p_and_d": {"r²SCAN": "0.005 0.004 0.001", "LAK": "0.005 0.005 0.001", "HSE06": "0.004 0.004 0.001"}, "isotropic_coupling_MHz": {"r²SCAN": 97, "LAK": 91, "HSE06": 83}, "principal_values_MHz": {"r²SCAN": [94, 94, 104], "LAK": [87, 88, 98], "HSE06": [79, 79, 89]}}, {"nucleus": "⁶⁹Ga of atom 48", "neighbours": "O at 1.83, 1.89 and 1.90 Å; H at 1.57 Å; nearest metal Ga at 3.00 Å", "from_the_defect_Å": 1.57, "in_the_perfect_film": "O at 1.80, 1.84, 1.85 and 1.89 Å; nearest metal Ga at 3.01 Å", "moved_from_there_Å": 0.21, "spin_in_s,_p_and_d": {"r²SCAN": "-0.006 0.003 0.012", "LAK": "-0.008 0.001 0.012", "HSE06": "-0.006 0.005 0.012"}, "isotropic_coupling_MHz": {"r²SCAN": -121, "LAK": -150, "HSE06": -116}, "principal_values_MHz": {"r²SCAN": [-102, -128, -133], "LAK": [-131, -157, -163], "HSE06": [-97, -123, -128]}}], "ESR_pattern's_standard_deviation_mT": {"whole": {"r²SCAN": 152.2, "LAK": 160.3, "HSE06": 155.8}, "without_the_nucleus_that_adds_most": {"r²SCAN": 8.7, "LAK": 8.8, "HSE06": 7.6}}, "run_times": ["r²SCAN single point with spin, and hyperfine couplings, in VASP (174 atoms): 1,764 s on 16 vCPUs (Intel Xeon).", "LAK single point with spin, and hyperfine couplings, in VASP (174 atoms): 2,023 s on 16 vCPUs (Intel Xeon).", "HSE06 single point with spin, and hyperfine couplings, in VASP (174 atoms): 4,588 s on 32 vCPUs (AMD EPYC)."]}